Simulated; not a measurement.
{"material": "amorphous SiO₂/largely crystalline HfO₂ with an oxide layer of Ce, at 3.6×10¹⁴ cations/cm²", "family": "thinner and thicker dipole layers between amorphous silica and largely crystalline hafnia", "design": {"dopant": "Ce", "codopant": null, "share": 50, "cations": 4}, "added_cations_1e14_per_cm2": {"Ce": 3.63}, "method": "Learned potentials made this structure. NEP89 quenched the two films, and PET-MAD relaxed them, and then, with every mass set to 25 u, melted the middle of the stack at 5000 K, held it at 3200 K for 4.5 ps, cooled it to 1400 K in 9 ps and then to 100 K, and relaxed it. r²SCAN at 500 eV (PAW, Γ point, dipole correction) then relaxed it for up to 12 steps, towards 0.12 eV/Å. Atoms tagged 0 stayed where the potentials put them, and those tagged 2 moved as one body. The undoped stacks' and crystalline oxides' values were calculated beforehand in the DFT code, with the same PAW files. A threshold shift is the vacuum step of a blank, which is the same stack with a layer of HfO₂, less this stack's. The blank's layer has as many cations as this one. What HSE06 adds to the blank is taken from a blank with eight. No cell was tested for whether bonds still join the silica to the hafnia.", "check_against_measurements": "At this dose the method failed its check. With La, Al and Y, mean shifts from the blank were 0.165 V off, where predicting no shift gives 0.166, though the three came out in the measured order. From the stack with no layer, which wasn't the check's zero, they were 0.05 V off. The measured values were interpolated or scaled from other doses, and the other elements and quantities are unchecked at this one. No measured shift was compared for Ce.", "limits": "There is no silicon channel, gate metal or fixed charge, and the layer was put at the interface by hand. The potentials have no explicit long-range electrostatics. PET-MAD's energies favour large dipoles more than r²SCAN's do, so it probably exaggerates differences between layers. The slab's free faces can set its gap. The melt's height is fixed by an assumed volume for each oxide, which the added thickness mostly repeats.", "note": "This is one small glass. Its step scatters from glass to glass by 0.6 to 1.2 V, depending on the layer, so only the mean of many is a prediction. A state's shares are as the DFT code divides it among the atoms, and another division would give other shares.", "zero_of_the_shifts": "The blank only adds HfO₂ to HfO₂, which should shift nothing, yet its vacuum step lies 0.21 ± 0.05 V from that of the stack with no layer, for an unknown cause. So the zero of these shifts is unsure by about that much, and those from the blank were mostly more negative than the measured ones.", "threshold_shift_of_all_cells_V": {"mean": -0.343, "standard_error": 0.061, "cells": 125, "mean_from_the_stack_with_no_layer": -0.133}, "r2SCAN": {"vacuum_step_hafnia_less_silica_eV": -1.055, "slab_gap_eV": 0.413, "highest_filled_state_shares": {"O": 0.76, "Si": 0.01, "Hf": 0.01, "Ce": 0.22}, "lowest_empty_state_shares": {"O": 0.03, "Si": 0.0, "Hf": 0.0, "Ce": 0.97}, "threshold_shift_V": -0.677, "largest_force_left_eV_per_angstrom": 0.077, "dopants": {"Ce": {"effective_coordination_number": 3.97, "oxygen_bond_angstrom": 2.169, "share_of_its_oxygens_on_Si": 0.42, "share_of_its_oxygens_on_Hf": 0.63}}, "Si_O_Si_bridges": 42, "oxygens_on_one_Si": 13, "O_O_bonds": 0}, "structure_from_the_learned_potentials": {"cell_angstrom": [10.5, 10.5, 28.0], "elements": "O O O O Si O O Si Si Si O O Si O O O O Si Si O O O O O Si Si O Si O O O O O Si Si Si O Si Si Si Si O O O O O O Si O O O O O O O O O O Si Si Si O O Si O O Si O O O Si O O O O O Hf O O Hf O O O O Hf O O O O O O O Hf O Hf O Hf O O Hf O O Hf Hf Hf Hf O Hf Hf O O Hf O O Hf O O O O O O Hf Hf O Hf O O O O O Hf Hf Hf O O Hf O Hf O O Hf O O O Ce O O Ce O Ce O O O O Ce O", "tags": "101101000001100010010001011001010111111110001101100101011110111010010001211112222122122111112211122211121112211212122121211121121212222212211222111111111111", "positions_angstrom": [[1.586, 5.524, 10.794], [8.428, 9.501, 7.489], [1.459, 2.573, 9.471], [0.048, 5.978, 12.632], [6.46, 1.243, 6.012], [8.479, 7.483, 12.272], [7.334, 5.438, 5.73], [0.918, 10.482, 6.527], [5.293, 10.36, 8.257], [8.407, 6.592, 6.188], [3.147, 2.494, 6.096], [5.829, 5.801, 12.414], [9.22, 6.166, 11.66], [2.041, 4.934, 6.066], [6.105, 4.55, 7.979], [6.341, 0.931, 7.605], [5.315, 10.219, 9.916], [0.314, 2.493, 8.339], [7.405, 8.448, 8.184], [1.813, 0.001, 10.029], [0.814, 1.424, 7.249], [8.409, 8.034, 5.357], [5.873, 8.886, 7.796], [4.675, 5.262, 10.142], [0.693, 5.272, 6.933], [6.014, 8.875, 10.675], [6.359, 3.136, 12.658], [3.574, 0.929, 6.141], [9.287, 2.164, 8.732], [5.189, 2.719, 9.754], [3.861, 0.274, 7.616], [3.351, 1.537, 14.545], [2.281, 0.068, 5.629], [0.734, 9.506, 9.345], [1.763, 5.464, 12.535], [7.957, 8.88, 12.886], [8.182, 4.951, 11.877], [0.79, 6.448, 9.741], [9.255, 1.174, 10.122], [6.897, 4.674, 12.851], [3.237, 6.28, 15.116], [7.872, 6.982, 7.68], [10.147, 10.115, 5.578], [5.003, 0.852, 5.343], [9.076, 10.008, 12.873], [0.993, 8.051, 9.975], [0.218, 3.897, 7.598], [7.334, 9.737, 15.586], [3.256, 9.649, 16.917], [9.927, 5.966, 6.162], [1.153, 6.205, 8.161], [4.901, 7.743, 10.888], [7.592, 0.254, 5.352], [4.132, 4.893, 15.077], [3.555, 4.084, 8.106], [7.948, 1.353, 10.998], [2.969, 1.732, 11.54], [5.792, 2.621, 16.423], [1.641, 1.491, 10.671], [6.264, 4.364, 6.348], [4.62, 6.219, 11.442], [9.773, 10.179, 9.671], [9.692, 6.237, 10.119], [4.898, 4.13, 9.02], [0.046, 1.562, 11.232], [6.743, 2.852, 5.898], [3.355, 4.049, 6.481], [0.211, 1.417, 15.084], [0.94, 9.397, 7.731], [4.732, 4.597, 5.792], [8.635, 9.6, 5.88], [7.312, 8.441, 9.8], [4.598, 9.66, 20.842], [7.394, 8.66, 14.402], [1.836, 6.152, 14.262], [8.428, 4.381, 19.098], [1.717, 2.784, 14.8], [7.367, 0.914, 22.602], [2.069, 9.658, 20.636], [0.827, 2.66, 22.224], [7.367, 7.916, 22.613], [0.375, 4.098, 15.784], [7.366, 4.409, 22.608], [4.924, 4.414, 22.65], [4.506, 7.982, 16.998], [4.923, 7.908, 22.653], [4.602, 2.662, 20.837], [0.34, 9.94, 17.432], [5.985, 8.065, 18.564], [2.695, 2.774, 16.648], [9.399, 3.417, 13.678], [3.34, 7.906, 18.902], [6.072, 2.661, 22.231], [9.845, 9.66, 20.845], [7.009, 2.62, 18.432], [0.778, 4.448, 18.948], [7.0, 9.795, 18.598], [4.925, 0.913, 22.653], [7.318, 6.169, 20.653], [6.07, 9.66, 22.234], [8.526, 7.821, 18.939], [6.089, 4.4, 18.16], [9.606, 0.999, 16.783], [0.822, 6.161, 22.227], [2.073, 2.862, 18.566], [2.058, 9.589, 18.521], [0.863, 7.93, 18.844], [3.484, 7.91, 21.122], [6.066, 6.161, 22.234], [3.302, 6.123, 12.342], [8.452, 0.839, 18.906], [8.731, 7.912, 21.135], [8.346, 5.662, 16.872], [7.316, 9.662, 20.649], [7.105, 6.179, 18.424], [4.601, 6.163, 20.834], [10.179, 4.414, 22.655], [0.247, 6.162, 17.245], [2.12, 7.914, 22.6], [2.92, 6.472, 16.766], [9.847, 6.164, 20.841], [1.921, 6.143, 18.529], [9.902, 8.038, 17.45], [2.918, 0.969, 18.917], [3.487, 4.412, 21.119], [5.843, 6.441, 16.766], [7.938, 0.692, 15.211], [2.074, 2.663, 20.636], [9.848, 7.769, 15.422], [2.12, 4.408, 22.593], [5.891, 4.612, 15.953], [3.489, 0.911, 21.119], [8.735, 4.413, 21.134], [10.18, 0.912, 22.653], [9.849, 2.664, 20.841], [0.825, 9.658, 22.226], [5.847, 0.914, 18.48], [8.737, 0.912, 21.131], [2.12, 0.909, 22.59], [0.268, 2.234, 17.854], [9.814, 4.209, 17.618], [2.071, 6.167, 20.64], [10.178, 7.909, 22.657], [7.322, 2.666, 20.647], [5.146, 1.737, 11.562], [5.881, 9.672, 16.327], [3.251, 4.486, 19.002], [9.904, 5.833, 14.925], [7.2, 4.911, 14.431], [4.261, 1.139, 16.386], [4.139, 7.607, 15.002], [8.423, 2.722, 17.006], [1.78, 3.913, 13.098], [8.307, 9.494, 16.923], [8.996, 1.642, 13.258], [6.586, 9.41, 12.086]]}, "structure_after_r2SCAN": {"cell_angstrom": [10.5, 10.5, 28.0], "elements": "O O O O Si O O Si Si Si O O Si O O O O Si Si O O O O O Si Si O Si O O O O O Si Si Si O Si Si Si Si O O O O O O Si O O O O O O O O O O Si Si Si O O Si O O Si O O O Si O O O O O Hf O O Hf O O O O Hf O O O O O O O Hf O Hf O Hf O O Hf O O Hf Hf Hf Hf O Hf Hf O O Hf O O Hf O O O O O O Hf Hf O Hf O O O O O Hf Hf Hf O O Hf O Hf O O Hf O O O Ce O O Ce O Ce O O O O Ce O", "tags": "101101000001100010010001011001010111111110001101100101011110111010010001211112222122122111112211122211121112211212122121211121121212222212211222111111111111", "positions_angstrom": [[1.589, 5.549, 10.744], [8.428, 9.501, 7.489], [1.483, 2.599, 9.445], [0.06, 6.086, 12.55], [6.46, 1.243, 6.012], [8.473, 7.54, 12.256], [7.334, 5.438, 5.73], [0.918, 10.482, 6.527], [5.293, 10.36, 8.257], [8.407, 6.592, 6.188], [3.147, 2.494, 6.096], [5.842, 5.913, 12.356], [9.221, 6.25, 11.596], [2.041, 4.934, 6.066], [6.105, 4.55, 7.979], [6.341, 0.931, 7.605], [5.333, 10.269, 9.912], [0.314, 2.493, 8.339], [7.405, 8.448, 8.184], [1.835, 0.03, 10.008], [0.814, 1.424, 7.249], [8.409, 8.034, 5.357], [5.873, 8.886, 7.796], [4.693, 5.281, 10.121], [0.693, 5.272, 6.933], [6.042, 8.929, 10.66], [6.309, 3.261, 12.565], [3.574, 0.929, 6.141], [9.287, 2.164, 8.732], [5.165, 2.73, 9.793], [3.861, 0.274, 7.616], [3.45, 1.721, 14.413], [2.281, 0.068, 5.629], [0.746, 9.528, 9.344], [1.775, 5.571, 12.464], [8.009, 8.979, 12.838], [8.177, 5.032, 11.775], [0.796, 6.492, 9.716], [9.254, 1.186, 10.121], [6.912, 4.787, 12.771], [3.264, 6.465, 14.997], [7.872, 6.982, 7.68], [10.147, 10.115, 5.578], [5.003, 0.852, 5.343], [9.134, 10.086, 12.792], [1.033, 8.083, 9.978], [0.218, 3.897, 7.598], [7.386, 9.899, 15.494], [3.313, 9.853, 16.796], [9.927, 5.966, 6.162], [1.153, 6.205, 8.161], [4.915, 7.807, 10.809], [7.592, 0.254, 5.352], [4.161, 5.08, 14.962], [3.555, 4.084, 8.106], [7.945, 1.403, 10.988], [2.994, 1.766, 11.501], [5.851, 2.832, 16.334], [1.652, 1.517, 10.634], [6.264, 4.364, 6.348], [4.633, 6.296, 11.376], [9.783, 10.193, 9.678], [9.689, 6.32, 10.059], [4.898, 4.13, 9.02], [0.069, 1.595, 11.2], [6.743, 2.852, 5.898], [3.355, 4.049, 6.481], [0.263, 1.584, 15.006], [0.94, 9.397, 7.731], [4.732, 4.597, 5.792], [8.635, 9.6, 5.88], [7.341, 8.482, 9.799], [4.653, 9.879, 20.717], [7.452, 8.772, 14.359], [1.857, 6.296, 14.157], [8.474, 4.611, 18.968], [1.765, 2.938, 14.729], [7.422, 1.133, 22.476], [2.124, 9.877, 20.51], [0.882, 2.879, 22.099], [7.421, 8.135, 22.488], [0.444, 4.288, 15.681], [7.421, 4.628, 22.483], [4.978, 4.633, 22.525], [4.543, 8.174, 16.873], [4.978, 8.127, 22.528], [4.657, 2.881, 20.712], [0.391, 10.151, 17.34], [6.03, 8.274, 18.447], [2.767, 2.925, 16.533], [9.416, 3.574, 13.593], [3.397, 8.115, 18.772], [6.127, 2.88, 22.105], [9.9, 9.879, 20.72], [7.058, 2.834, 18.304], [0.842, 4.647, 18.85], [7.05, 9.989, 18.492], [4.98, 1.132, 22.528], [7.373, 6.388, 20.527], [6.125, 9.879, 22.108], [8.58, 8.036, 18.823], [6.138, 4.626, 18.045], [9.652, 1.202, 16.722], [0.876, 6.38, 22.101], [2.136, 3.066, 18.456], [2.114, 9.8, 18.401], [0.925, 8.14, 18.725], [3.539, 8.13, 20.996], [6.121, 6.38, 22.108], [3.305, 6.24, 12.251], [8.51, 1.048, 18.76], [8.786, 8.131, 21.01], [8.415, 5.891, 16.746], [7.371, 9.881, 20.523], [7.168, 6.401, 18.301], [4.656, 6.382, 20.708], [10.234, 4.633, 22.53], [0.298, 6.353, 17.157], [2.175, 8.133, 22.474], [2.965, 6.663, 16.645], [9.902, 6.383, 20.715], [1.969, 6.347, 18.416], [9.968, 8.235, 17.338], [2.987, 1.175, 18.792], [3.542, 4.631, 20.993], [5.913, 6.661, 16.633], [7.95, 0.861, 15.1], [2.128, 2.882, 20.51], [9.965, 7.961, 15.311], [2.175, 4.627, 22.468], [5.905, 4.816, 15.865], [3.544, 1.13, 20.994], [8.79, 4.632, 21.008], [10.235, 1.131, 22.528], [9.904, 2.883, 20.716], [0.88, 9.877, 22.1], [5.907, 1.114, 18.352], [8.792, 1.131, 21.005], [2.175, 1.128, 22.464], [0.326, 2.448, 17.749], [9.881, 4.417, 17.522], [2.126, 6.386, 20.515], [10.233, 8.128, 22.532], [7.377, 2.886, 20.522], [5.144, 1.772, 11.602], [5.924, 9.862, 16.212], [3.311, 4.693, 18.862], [9.935, 6.016, 14.823], [7.217, 5.017, 14.341], [4.346, 1.313, 16.284], [4.15, 7.802, 14.869], [8.48, 2.939, 16.888], [1.813, 4.022, 13.021], [8.359, 9.667, 16.818], [9.066, 1.77, 13.214], [6.603, 9.486, 12.064]]}, "run_times": ["melt and quench of 2 cells with the learned potential PET-MAD, 64 runs (156 atoms): 2,606 to 5,207 s each on 4 vCPUs (AMD EPYC, Intel Xeon).", "r²SCAN relaxation, 128 runs (156 atoms): 310 to 4,120 s each on 16 vCPUs (AMD EPYC, Intel Xeon).", "HSE06 single point, 4 runs (156 atoms): 414 to 1,351 s each on 16 vCPUs (AMD EPYC)."]}